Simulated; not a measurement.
{"formula": "MnInMoF6", "space_group": "P-31c", "property": "Bader charges", "method": {"name": "r²SCAN+U (U = 1.7 eV on Mn and 2.7 eV on Mo), with Bader's analysis of the density", "program": "our DFT code", "known_error": "In our tests on over 100 crystals, our DFT code's and VASP's mean charges of an element differed by 0.01 e in the median, and by about 0.3 e at most, in perchlorates, where our DFT code's match a calculation with all the electrons."}, "notes": ["A Bader charge is not an oxidation state: in a salt it's usually smaller, and in an alloy it also counts how the atoms share the space.", "Our own script averages the atoms' charges, and gives any maximum of the density on a bond between two like atoms of a non-metal or metalloid to those atoms.", "The remaining notes are on the crystal's structure and ground state.", "The gap in r²SCAN+U may be too narrow, but a U on Mo or W can also open a gap in a crystal that is really a metal.", "r²SCAN+U can choose the wrong magnetic order, or give one to a crystal that really has none."], "caution": "The crystal's structure or ground state is in some doubt; see the notes after the results.", "structure": {"cell": {"a": 5.67, "c": 11.472}, "sites": [["Mn", "2c", "1/3", "2/3", 0.25], ["In", "2b", 0, 0, 0], ["Mo", "2d", "2/3", "1/3", 0.25], ["F", "12i", 0.0079, 0.3717, 0.6551]], "relaxed_in": "r²SCAN+U (U = 1.7 eV on Mn and 2.7 eV on Mo)", "starting_structure": "a calculated one from the Alexandria database"}, "values": {"mean_charges_e": {"Mn": 1.65, "In": 0.99, "Mo": 2.15, "F": -0.8}, "mean_basin_volumes_Å3": {"Mn": 10.4, "In": 30.7, "Mo": 13.3, "F": 16.6}}, "ground_state": {"method": "r²SCAN+U", "program": "our DFT code", "energy_above_hull_meV_per_atom": 65, "magnetic_order": "ferromagnetic", "kind_of_order_is_decided_in_this_method": false}, "notes_on_the_results": {"notes": ["The basins leave out 4% of the cell, where the density is under 0.001 electrons per bohr³.", "The remaining notes are on the crystal's structure and ground state.", "The lowest calculated mixture of competing phases rests on the fitted energy of Mo, with which that metal's compounds are usually off by 0.1 eV for each of its atoms, and seldom by over 0.3. Alloys and other metal-rich compounds of Mo are left out in r²SCAN+U, and one of them might lower the mixture.", "The magnetic order is undecided, since the lowest states are too close to rank with confidence.", "The gap depends on the order: in r²SCAN+U and on the same k-points, another state, with opposed spins and no net moment, has a gap that is 0.28 eV wider."]}, "run_times": {"this_property": ["Our DFT code, r²SCAN+U single point with Bader charges (18 atoms, 150 k-points, spin-polarised): 28 s on 16 vCPUs (AMD EPYC)."]}}